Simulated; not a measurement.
{"material": "amorphous SiO₂/largely crystalline HfO₂ with an oxide layer of Mg, at 10.9×10¹⁴ cations/cm²", "family": "thinner and thicker dipole layers between amorphous silica and largely crystalline hafnia", "design": {"dopant": "Mg", "codopant": null, "share": 50, "cations": 12}, "added_cations_1e14_per_cm2": {"Mg": 10.88}, "method": "Learned potentials made this structure. NEP89 quenched the two films, and PET-MAD relaxed them, and then, with every mass set to 25 u, melted the middle of the stack at 5000 K, held it at 3200 K for 4.5 ps, cooled it to 1400 K in 9 ps and then to 100 K, and relaxed it. r²SCAN at 500 eV (PAW, Γ point, dipole correction) then relaxed it for up to 12 steps, towards 0.12 eV/Å. Atoms tagged 0 stayed where the potentials put them, and those tagged 2 moved as one body. The undoped stacks' and crystalline oxides' values were calculated beforehand in the DFT code, with the same PAW files. A threshold shift is the vacuum step of a blank, which is the same stack with a layer of HfO₂, less this stack's. The blank's layer has as many cations as this one. What HSE06 adds to the blank is taken from a blank with eight. No cell was tested for whether bonds still join the silica to the hafnia.", "check_against_measurements": "At this dose the method failed its check. With La, Al and Y, mean shifts from the blank were 0.37 V off, where predicting no shift gives 0.29, though the three came out in the measured order. From the stack with no layer, which wasn't the check's zero, they were 0.20 V off. The measured values were interpolated or scaled from other doses, and the other elements and quantities are unchecked at this one. Measured with Mg alone, in other stacks: −0.2 V (Ritzenthaler et al., ICICDT 2015) and −0.5 V (Sato et al., VLSI Symposium 2008), both at unknown doses.", "limits": "There is no silicon channel, gate metal or fixed charge, and the layer was put at the interface by hand. The potentials have no explicit long-range electrostatics. PET-MAD's energies favour large dipoles more than r²SCAN's do, so it probably exaggerates differences between layers. The slab's free faces can set its gap. The melt's height is fixed by an assumed volume for each oxide, which the added thickness mostly repeats.", "note": "This is one small glass. Its step scatters from glass to glass by 0.6 to 1.2 V, depending on the layer, so only the mean of many is a prediction. A state's shares are as the DFT code divides it among the atoms, and another division would give other shares.", "zero_of_the_shifts": "The blank only adds HfO₂ to HfO₂, which should shift nothing, yet its vacuum step lies 0.41 ± 0.05 V from that of the stack with no layer, for an unknown cause. So the zero of these shifts is unsure by about that much, and those from the blank were mostly more negative than the measured ones.", "threshold_shift_of_all_cells_V": {"mean": -0.498, "standard_error": 0.091, "cells": 128, "mean_from_the_stack_with_no_layer": -0.088}, "r2SCAN": {"vacuum_step_hafnia_less_silica_eV": -1.796, "slab_gap_eV": 4.259, "highest_filled_state_shares": {"Si": 0.04, "O": 0.95, "Hf": 0.0, "Mg": 0.02}, "lowest_empty_state_shares": {"Si": 0.06, "O": 0.57, "Hf": 0.15, "Mg": 0.23}, "threshold_shift_V": -0.765, "largest_force_left_eV_per_angstrom": 0.073, "dopants": {"Mg": {"effective_coordination_number": 4.14, "oxygen_bond_angstrom": 2.018, "share_of_its_oxygens_on_Si": 0.67, "share_of_its_oxygens_on_Hf": 0.42}}, "Si_O_Si_bridges": 38, "oxygens_on_one_Si": 20, "O_O_bonds": 0}, "structure_from_the_learned_potentials": {"cell_angstrom": [10.5, 10.5, 29.0], "elements": "Si O O O O O Si Si Si O O Si O O O O Si O Si O O Si Si O O O Si O O Si O O Si Si O Si O Si O O Si Si Si O O O O O Si O O O O O O O O O Si O O O Si O Si O Si O O O Si O Hf Hf Hf O O O O O O O O O O O O Hf Hf Hf O O Hf Hf Hf O Hf Hf O Hf Hf O O O O O Hf O O O Hf Hf O Hf O O O Hf O Hf O O O O O O O O Hf O O O O O O Hf Hf Hf O Hf O O O O O O O Mg Mg Mg Mg O Mg Mg O O Mg O O O Mg Mg Mg O Mg O Mg O", "tags": "111000101110100101011000000101000111100011001001010100101011011010010101222211222112211111121122212121211122111121112212211112222212212122211122111111111111111111111111", "positions_angstrom": [[6.624, 5.654, 13.953], [9.417, 5.236, 9.833], [3.735, 1.032, 10.347], [1.648, 9.165, 5.698], [3.771, 7.743, 5.32], [7.476, 1.032, 5.961], [3.992, 10.089, 11.067], [8.667, 5.42, 8.374], [8.422, 4.682, 16.298], [5.077, 9.356, 10.118], [4.989, 3.011, 11.38], [5.131, 8.196, 6.107], [1.799, 10.05, 13.926], [7.151, 5.95, 8.254], [3.136, 3.356, 7.263], [5.139, 6.328, 14.34], [9.757, 3.975, 6.352], [10.205, 0.672, 15.122], [4.71, 3.02, 7.235], [1.106, 1.831, 13.234], [1.588, 4.45, 9.379], [0.182, 9.459, 6.314], [2.316, 7.725, 6.016], [6.136, 0.165, 7.983], [9.752, 8.157, 5.976], [8.655, 4.036, 7.54], [6.038, 0.501, 6.423], [2.466, 9.317, 11.138], [9.465, 2.635, 5.546], [0.494, 5.247, 10.388], [4.958, 1.707, 6.297], [1.26, 6.576, 5.597], [10.224, 6.617, 6.162], [2.392, 7.576, 11.108], [4.497, 10.192, 12.59], [5.062, 1.999, 10.177], [7.906, 10.048, 17.802], [5.891, 5.716, 7.265], [1.317, 1.88, 8.565], [0.708, 3.971, 7.069], [6.389, 10.122, 9.485], [4.903, 3.471, 12.905], [0.189, 0.71, 8.724], [9.818, 6.382, 7.733], [4.753, 8.957, 14.938], [0.458, 9.828, 7.89], [9.933, 0.17, 5.598], [6.397, 1.062, 10.358], [9.016, 1.282, 6.314], [0.539, 4.589, 11.809], [6.062, 6.858, 6.091], [10.465, 0.442, 10.304], [9.345, 1.273, 7.935], [4.539, 5.926, 8.157], [3.53, 7.293, 10.008], [2.402, 7.455, 7.626], [4.295, 7.466, 18.245], [9.585, 5.311, 5.423], [1.274, 0.911, 14.571], [1.03, 6.856, 10.601], [4.741, 8.423, 7.678], [2.873, 7.265, 12.614], [8.997, 10.463, 14.226], [5.104, 2.772, 8.78], [4.754, 7.459, 15.53], [5.697, 9.625, 5.6], [1.774, 3.389, 8.134], [7.729, 6.679, 13.566], [5.662, 4.224, 6.665], [7.181, 4.644, 15.188], [3.788, 7.325, 8.433], [7.737, 9.395, 9.814], [4.358, 4.525, 23.24], [7.858, 9.777, 23.258], [6.107, 1.86, 22.144], [7.858, 0.745, 21.866], [0.722, 2.215, 17.988], [7.727, 0.934, 13.955], [6.109, 8.483, 23.628], [4.358, 3.272, 21.655], [7.861, 8.526, 21.673], [6.059, 7.253, 16.473], [6.152, 9.909, 19.656], [6.105, 5.672, 23.673], [6.104, 0.426, 23.68], [4.167, 2.297, 17.844], [4.398, 4.993, 17.988], [2.515, 0.855, 18.334], [4.343, 8.91, 19.592], [6.061, 6.232, 18.377], [7.881, 2.063, 18.109], [4.358, 0.744, 21.858], [0.94, 6.435, 15.855], [0.85, 3.585, 19.514], [4.357, 9.779, 23.255], [0.857, 0.746, 21.859], [0.857, 4.526, 23.246], [7.862, 3.521, 19.516], [4.36, 8.524, 21.672], [6.102, 0.867, 18.147], [7.856, 4.524, 23.244], [2.185, 1.648, 15.743], [2.607, 0.429, 23.676], [1.425, 4.74, 14.896], [6.16, 4.669, 19.776], [4.256, 10.289, 18.0], [2.609, 7.115, 22.153], [9.604, 3.233, 23.619], [9.691, 7.453, 20.034], [2.577, 2.122, 19.934], [4.384, 3.531, 19.492], [0.836, 8.725, 19.516], [9.61, 8.485, 23.629], [7.892, 8.769, 19.608], [1.285, 4.781, 17.673], [9.628, 2.122, 20.009], [7.858, 6.0, 21.86], [9.607, 1.863, 22.148], [2.546, 9.93, 19.809], [9.609, 7.116, 22.154], [2.609, 5.673, 23.673], [5.992, 1.166, 16.123], [9.606, 4.616, 19.456], [2.504, 7.397, 20.038], [2.622, 4.671, 19.867], [2.609, 3.233, 23.611], [0.853, 3.273, 21.662], [9.608, 0.428, 23.68], [2.608, 1.862, 22.142], [7.857, 3.273, 21.658], [0.417, 7.463, 14.407], [9.607, 5.673, 23.674], [0.859, 5.998, 21.859], [7.913, 7.376, 18.162], [0.858, 8.523, 21.672], [9.588, 0.849, 18.38], [0.857, 9.78, 23.254], [6.108, 7.115, 22.152], [6.106, 3.231, 23.613], [2.712, 6.114, 18.456], [3.452, 4.093, 13.186], [5.997, 2.126, 19.874], [4.359, 5.998, 21.855], [2.608, 8.485, 23.626], [9.461, 5.932, 16.373], [9.584, 9.955, 19.811], [6.128, 7.409, 20.038], [3.289, 8.96, 13.61], [7.663, 8.466, 16.533], [7.29, 2.436, 15.14], [9.232, 7.814, 13.623], [3.17, 6.916, 15.744], [8.756, 10.391, 11.014], [5.74, 0.233, 14.156], [7.573, 4.754, 17.705], [0.973, 7.341, 17.88], [4.217, 2.106, 15.848], [8.469, 9.116, 14.944], [9.18, 3.306, 15.96], [9.57, 9.911, 12.755], [9.617, 6.294, 18.429], [0.777, 3.35, 16.296], [0.964, 0.136, 12.039], [0.814, 10.19, 17.974], [3.169, 5.829, 13.914], [6.136, 4.541, 12.899], [1.484, 3.711, 13.125], [5.195, 2.346, 14.067]]}, "structure_after_r2SCAN": {"cell_angstrom": [10.5, 10.5, 29.0], "elements": "Si O O O O O Si Si Si O O Si O O O O Si O Si O O Si Si O O O Si O O Si O O Si Si O Si O Si O O Si Si Si O O O O O Si O O O O O O O O O Si O O O Si O Si O Si O O O Si O Hf Hf Hf O O O O O O O O O O O O Hf Hf Hf O O Hf Hf Hf O Hf Hf O Hf Hf O O O O O Hf O O O Hf Hf O Hf O O O Hf O Hf O O O O O O O O Hf O O O O O O Hf Hf Hf O Hf O O O O O O O Mg Mg Mg Mg O Mg Mg O O Mg O O O Mg Mg Mg O Mg O Mg O", "tags": "111000101110100101011000000101000111100011001001010100101011011010010101222211222112211111121122212121211122111121112212211112222212212122211122111111111111111111111111", "positions_angstrom": [[6.395, 5.73, 13.855], [9.392, 5.219, 9.824], [3.686, 1.0, 10.232], [1.648, 9.165, 5.698], [3.771, 7.743, 5.32], [7.476, 1.032, 5.961], [3.917, 10.088, 11.005], [8.667, 5.42, 8.374], [8.192, 4.776, 16.204], [5.042, 9.339, 10.117], [4.817, 2.973, 11.358], [5.131, 8.196, 6.107], [1.642, 10.079, 13.896], [7.151, 5.95, 8.254], [3.136, 3.356, 7.263], [4.903, 6.363, 14.278], [9.757, 3.975, 6.352], [10.022, 0.704, 15.082], [4.71, 3.02, 7.235], [0.926, 1.84, 13.186], [1.57, 4.434, 9.389], [0.182, 9.459, 6.314], [2.316, 7.725, 6.016], [6.136, 0.165, 7.983], [9.752, 8.157, 5.976], [8.655, 4.036, 7.54], [6.038, 0.501, 6.423], [2.392, 9.318, 11.074], [9.465, 2.635, 5.546], [0.467, 5.26, 10.356], [4.958, 1.707, 6.297], [1.26, 6.576, 5.597], [10.224, 6.617, 6.162], [2.321, 7.581, 11.048], [4.356, 10.24, 12.542], [5.008, 1.98, 10.156], [7.656, 10.164, 17.712], [5.891, 5.716, 7.265], [1.317, 1.88, 8.565], [0.708, 3.971, 7.069], [6.35, 10.109, 9.482], [4.739, 3.513, 12.852], [0.189, 0.71, 8.724], [9.818, 6.382, 7.733], [4.542, 8.99, 14.888], [0.458, 9.828, 7.89], [9.933, 0.17, 5.598], [6.344, 1.048, 10.374], [9.016, 1.282, 6.314], [0.472, 4.671, 11.806], [6.062, 6.858, 6.091], [10.414, 0.456, 10.293], [9.345, 1.273, 7.935], [4.539, 5.926, 8.157], [3.51, 7.285, 10.007], [2.402, 7.455, 7.626], [4.073, 7.605, 18.141], [9.585, 5.311, 5.423], [1.085, 0.936, 14.532], [0.979, 6.872, 10.498], [4.741, 8.423, 7.678], [2.732, 7.291, 12.575], [8.817, 10.501, 14.18], [5.104, 2.772, 8.78], [4.526, 7.49, 15.468], [5.697, 9.625, 5.6], [1.774, 3.389, 8.134], [7.471, 6.778, 13.443], [5.662, 4.224, 6.665], [6.972, 4.736, 15.084], [3.788, 7.325, 8.433], [7.7, 9.387, 9.813], [4.106, 4.707, 23.14], [7.606, 9.959, 23.158], [5.856, 2.042, 22.043], [7.606, 0.927, 21.766], [0.484, 2.34, 17.9], [7.545, 0.969, 13.932], [5.858, 8.665, 23.527], [4.107, 3.454, 21.555], [7.61, 8.709, 21.573], [5.844, 7.289, 16.386], [5.905, 10.048, 19.573], [5.854, 5.854, 23.572], [5.853, 0.608, 23.579], [3.921, 2.433, 17.746], [4.166, 5.124, 17.906], [2.274, 0.995, 18.244], [4.088, 9.049, 19.49], [5.832, 6.352, 18.306], [7.631, 2.19, 18.01], [4.106, 0.926, 21.758], [0.709, 6.505, 15.752], [0.614, 3.74, 19.409], [4.105, 9.961, 23.155], [0.606, 0.928, 21.759], [0.606, 4.708, 23.145], [7.629, 3.658, 19.408], [4.108, 8.706, 21.571], [5.869, 0.982, 18.082], [7.604, 4.706, 23.143], [1.989, 1.692, 15.692], [2.356, 0.611, 23.576], [1.23, 4.789, 14.833], [5.931, 4.809, 19.692], [4.009, 10.42, 17.92], [2.358, 7.297, 22.052], [9.352, 3.415, 23.518], [9.446, 7.609, 19.932], [2.336, 2.284, 19.834], [4.139, 3.673, 19.393], [0.592, 8.871, 19.407], [9.359, 8.667, 23.528], [7.652, 8.908, 19.507], [1.052, 4.898, 17.579], [9.38, 2.281, 19.904], [7.606, 6.182, 21.76], [9.355, 2.045, 22.047], [2.291, 10.085, 19.716], [9.357, 7.298, 22.053], [2.358, 5.855, 23.573], [5.751, 1.201, 16.058], [9.367, 4.768, 19.353], [2.267, 7.56, 19.924], [2.378, 4.834, 19.772], [2.357, 3.415, 23.511], [0.601, 3.455, 21.561], [9.357, 0.61, 23.58], [2.356, 2.044, 22.041], [7.605, 3.455, 21.558], [0.225, 7.474, 14.255], [9.356, 5.855, 23.573], [0.608, 6.18, 21.759], [7.676, 7.493, 18.076], [0.606, 8.705, 21.571], [9.346, 0.986, 18.285], [0.606, 9.962, 23.154], [5.857, 7.297, 22.051], [5.855, 3.413, 23.512], [2.48, 6.258, 18.349], [3.28, 4.098, 13.164], [5.75, 2.274, 19.784], [4.107, 6.18, 21.754], [2.356, 8.667, 23.525], [9.23, 6.027, 16.261], [9.337, 10.108, 19.714], [5.888, 7.561, 19.944], [3.129, 8.999, 13.528], [7.39, 8.574, 16.448], [7.078, 2.483, 15.093], [9.013, 7.858, 13.538], [2.948, 6.945, 15.711], [8.66, 10.488, 10.962], [5.555, 0.279, 14.12], [7.337, 4.861, 17.605], [0.725, 7.461, 17.771], [4.009, 2.194, 15.766], [8.301, 9.147, 14.893], [8.956, 3.393, 15.894], [9.406, 9.967, 12.717], [9.384, 6.444, 18.323], [0.545, 3.441, 16.217], [0.854, 0.133, 12.017], [0.57, 10.318, 17.879], [2.935, 5.838, 13.872], [5.929, 4.619, 12.792], [1.334, 3.705, 13.096], [5.065, 2.415, 14.022]]}, "run_times": ["melt and quench of 2 cells with the learned potential PET-MAD, 64 runs (168 atoms): 2,048 to 5,435 s each on 4 vCPUs (AMD EPYC, Intel Xeon).", "r²SCAN relaxation, 128 runs (168 atoms): 111 to 1,016 s each on 16 vCPUs (AMD EPYC, Intel Xeon).", "HSE06 single point, 4 runs (168 atoms): 385 to 671 s each on 16 vCPUs (AMD EPYC, Intel Xeon)."]}